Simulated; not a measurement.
{"fragment": "RhHCl2", "formula": "RhHCl2", "face": "RhAl(110)", "about": "Part of a network of reactions for the thermal atomic layer deposition of RhAl on itself. The slab was cut from the crystal at rev-vdW-DF2's lattice (a = 2.990 Å), and is 6.4 Å thick, with its lowest 50% of atoms held and Al and Rh outermost. In rev-vdW-DF2 it had the lowest surface energy of 8 endings of 5 low-index faces that aren't polar, each in its smallest cell, at chemical potentials midway between those of the film's equilibria with its two neighbouring solids. In rev-vdW-DF2's tests of this slab with Cl, CO and an adatom, a finer k-mesh than the energies' moved an energy of adsorption by up to 0.04 eV (2.3%), a wider cell (where the site was the same) by 0.009 eV (0.5%), and more held layers by 0.06 eV (3.7%), where the percentages are of those energies' mean size.", "method": "Plane-wave PAW DFT. rev-vdW-DF2 made the structures and vibrations, from starts that learned potentials proposed, and r²SCAN+rVV10, optB88-vdW and RPBE are single points on those structures. optB88-vdW is close kin to rev-vdW-DF2, so their agreement shows little, and RPBE has no dispersion, so it binds large fragments too weakly. A star marks what is adsorbed. Each fragment is alone in its cell on a clean face, where a film that grows is crowded and rough. Energies are electronic, with no zero-point energy unless they say so. The slab is Al32Rh32, with its lowest 32 atoms held, in a cell of 1.01 nm² by 22.5 Å, with a dipole correction. Its k-mesh is 2×2 shifted for structures and 3×3 for energies, which are extrapolated from a Gaussian smearing of 0.2 eV. Each energy had a search for lower electronic states. rev-vdW-DF2's also tested for a magnet, and the other methods have spin only where it found one. Free molecules and solids were relaxed in rev-vdW-DF2 too, in cells and meshes of their own, and each method has one cutoff for them and the slab. Atoms count as bonded within 1.22 times the sum of their covalent radii plus 0.1 Å, and hollows of different stacking aren't told apart. Wavenumbers are with the slab held still, so by the reduced mass the stretch of a bond to one of its atoms is too low, by up to about half where that atom is much the lighter.", "search": "The learned potential PET-MAD relaxed 112 starts, which were made by docking it at random sites. It then tried 64 changes to the lowest. Another learned potential relaxed 144 more starts. DFT relaxed 5 of the proposed structures.", "known_errors": ["Against 9 binding energies of H, O and small molecules on Ru, Rh and Ir, derived from measurements, the mean absolute error was 0.33 eV (29% of the mean size) in rev-vdW-DF2, 0.49 (43%) in r²SCAN+rVV10, 0.33 (29%) in optB88-vdW and 0.29 (25%) in RPBE. In rev-vdW-DF2, all of them were too strong. RPBE's error is mostly that of NH₃ and two alkanes, which it binds too weakly or not at all. In rev-vdW-DF2, 7 differences between them of over 0.2 eV (0.61 on average) were 25% off, and 100% had the right sign. So rev-vdW-DF2 missed our pass mark (0.2 eV and 25%, with differences under 50% off and 85% right in sign). Trends between faces are barely tested. No measured case had a halogen, a precursor or a large ligand, or was on Mo or a compound.", "In all 26 whole reactions that were checked against tabulated enthalpies (of metal halides, carbonyls and RuO₄), all four methods put the way from the gaseous precursor to the film too far uphill, by a mean 1.6 to 1.9 eV a molecule (47% to 57% of the mean size). Their spread doesn't show this error, and how it's shared among the steps is unknown.", "A random 75 early fragments were searched again, about three times as hard and from another seed. In rev-vdW-DF2 that found a state over 0.1 eV lower (3% of a mean formation energy) in 6 of them, by at most 0.8 eV. The larger ones among them had had about 50 to 65 starts on PET-MAD, where later ones have 112."], "first_starts_that_became_something_else_on_PET-MAD": {"RhHCl* + Cl*": 62, "RhCl2* + H*": 6}, "formation_energy_eV": {"reaction": "Rh(solid) + 2 HCl(g) → RhHCl2* + 0.5 H2(g)", "rev-vdW-DF2": -1.82, "r²SCAN+rVV10": -2.13, "optB88-vdW": -1.92, "RPBE": -0.94, "range": "1.19 eV, 70% of their mean size (0.31 eV without RPBE)", "signs": "agree"}, "in_rev-vdW-DF2": {"bonded": "Rh to 2 Al and 2 Rh; Cl to 1 Rh; Cl to 2 Rh; H to 1 Rh", "bonds_to_the_slab_Å": {"Rh1–Al(s)": [2.27, 2.48], "Rh1–Rh(s)": [2.86, 2.87], "Cl2–Rh(s)": [2.52], "Cl3–Rh(s)": [2.64, 2.78], "H4–Rh(s)": [1.86]}, "own_bonds_Å": {"Rh1–Cl2": 2.54, "Rh1–Cl3": 2.45, "Rh1–H4": 1.68}, "bader_charge_e": -1.65, "bader_charges_e": {"Rh1": -0.56, "Cl2": -0.47, "Cl3": -0.47, "H4": -0.16}, "work_function_eV": {"clean": 5.05, "with_it": 5.32}, "d_band_centre_of_the_bonded_atoms_when_clean_eV": -1.61, "largest_move_of_a_slab_atom_Å": 0.29, "wavenumbers_cm-1": "42 70 87 113 136 149 191 195 228 493 993 1464", "poses_and_their_eV_above_it_on_the_structures_mesh": [["Rh to 2 Al and 2 Rh; Cl to 1 Rh; Cl to 2 Rh; H to 1 Rh", 0.0], ["Rh to 2 Al and 2 Rh; Cl to 1 Rh; H to 1 Rh", 0.12], ["Rh to 2 Al and 2 Rh; Cl to 1 Al and 1 Rh (×2); H to 1 Rh", 0.21], ["Rh to 1 Al and 1 Rh; Cl to 1 Rh; Cl to 1 Al and 1 Rh; H to 1 Rh", 0.25]], "structure_Å": "Rh1 0.00 0.00 1.66; Cl2 0.06 2.47 2.24; Cl3 2.40 -0.19 2.13; H4 -1.66 0.20 1.51; Al(s) 0.68 0.98 -0.27; Al(s) -1.04 -1.58 0.07; Rh(s) 1.58 -1.58 -0.14; Rh(s) -2.01 0.90 -0.17; Rh(s) -0.26 3.35 -0.11; Rh(s) 3.26 0.84 -0.15"}, "run_times": ["a search for a fragment's poses with the learned potential PET-MAD (68 atoms): 283 s on 16 vCPUs (AMD EPYC).", "relaxations with a learned potential, and not DFT (68 atoms): 14 s on one shared H100.", "rev-vdW-DF2 relaxation of a slab, 6 runs (64 to 68 atoms): 21 to 149 s each on 16 vCPUs (AMD EPYC, Intel Xeon).", "rev-vdW-DF2 single point on a slab, with a search for lower electronic states, 3 runs (64 to 68 atoms): 12 to 381 s each on 16 vCPUs (AMD EPYC, Intel Xeon).", "r²SCAN+rVV10 single point on a slab, with a search for lower electronic states, 2 runs (64 to 68 atoms): 55 to 62 s each on 16 vCPUs (AMD EPYC).", "optB88-vdW single point on a slab, with a search for lower electronic states, 2 runs (64 to 68 atoms): 19 to 91 s each on 16 vCPUs (AMD EPYC, Intel Xeon).", "RPBE single point on a slab, with a search for lower electronic states, 2 runs (64 to 68 atoms): 16 to 23 s each on 16 vCPUs (AMD EPYC).", "rev-vdW-DF2 force constants of an adsorbate by finite differences in the DFT code (68 atoms): 763 s on 16 vCPUs (Intel Xeon)."]}